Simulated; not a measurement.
{"formula": "CuNiF2", "space_group": "R-3m", "property": "Bader charges", "method": {"name": "r²SCAN+U+rVV10 (U = 2.4 eV on Ni), with Bader's analysis of the density", "program": "our DFT code", "known_error": "In our tests on over 100 crystals, our DFT code's and VASP's mean charges of an element differed by 0.01 e in the median, and by about 0.3 e at most, in perchlorates, where our DFT code's match a calculation with all the electrons."}, "notes": ["A Bader charge is not an oxidation state: in a salt it's usually smaller, and in an alloy it also counts how the atoms share the space.", "Our own script averages the atoms' charges, and gives any maximum of the density on a bond between two like atoms of a non-metal or metalloid to those atoms.", "Electrons between the atoms, as in an electride, count as an atom's unless the density has a maximum there.", "The remaining notes are on the crystal's structure and ground state.", "r²SCAN+U+rVV10 can choose the wrong magnetic order, or give one to a crystal that really has none."], "caution": "The crystal's structure or ground state is in some doubt; see the notes after the results.", "values": {"mean_charges_e": {"Cu": 0.05, "Ni": 1.44, "F": -0.74}, "mean_basin_volumes_Å3": {"Cu": 22.8, "Ni": 8.1, "F": 12.2}}, "structure": {"cell": {"a": 2.858, "c": 23.478}, "sites": [["Cu", "3a", 0, 0, 0], ["Ni", "3b", 0, 0, 0.5], ["F", "6c", 0, 0, 0.1203]], "relaxed_in": "r²SCAN+U+rVV10 (U = 2.4 eV on Ni)", "starting_structure": "a calculated one from the Alexandria database"}, "ground_state": {"method": "r²SCAN+U+rVV10", "program": "our DFT code", "energy_above_hull_meV_per_atom": 529, "magnetic_order": "ferromagnetic", "kind_of_order_is_decided_in_this_method": false}, "notes_on_the_results": {"notes": ["The remaining notes are on the crystal's structure and ground state.", "The magnetic order is undecided, since the lowest states are too close to rank with confidence.", "The crystal comes out as a metal with its U, which suits insulators: a U favours moments, and an order of charges or orbitals that would open a gap can be missed."]}, "run_times": {"this_property": ["Our DFT code, r²SCAN+U+rVV10 single point with Bader charges (4 atoms, 6,272 k-points, spin-polarised): 57 s on 16 vCPUs (Intel Xeon)."]}}